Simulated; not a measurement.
{"formula": "Ag2Zr(SeO3)2F2", "space_group": "Cmce", "property": "point defect", "of": {"defect": "Zr vacancy"}, "method": {"name": "HSE06 supercell at one k-point, with the atoms held where r²SCAN left them after a search in PBEsol, and corrected for its size", "program": "VASP 6.6.1, with our DFT code for the band gap and the permittivities, and pydefect 0.10.1 for the correction"}, "notes": ["Charges from +2 to −4 were calculated, in a supercell of 104 atoms whose images lie 9.7 Å apart. There, at one mean-value k-point, away from Γ, VASP relaxed 49 defect structures with PBEsol, and then, with r²SCAN, the best at each charge that the defect held. A relaxation stops, often at its first step in the second functional, once it is predicted to gain under 4 meV more in the first or 8 meV in the second, and that gain is counted. One that runs out of steps may have up to 50 meV left. The size correction (after Kumagai and Oba) uses a static permittivity of 8.8 to 10.7 by axis.", "The remaining notes are on the crystal's structure and ground state.", "r²SCAN puts Cu's and Ag's filled d levels too high, so such a compound's gap is typically 0.8 to 1.5 eV too narrow, and can close."], "caution": "Some of these results are doubtful; see the notes after them.", "structure": {"cell": {"a": 7.404, "b": 31.432, "c": 6.29}, "sites": [["Ag", "8d", 0.2204, 0, 0], ["Ag", "8e", 0.25, 0.2328, 0.25], ["Zr", "8e", 0.25, 0.1193, 0.25], ["Se", "8f", 0, 0.0756, 0.6623], ["Se", "8f", 0, 0.182, 0.8721], ["O", "8f", 0, 0.0243, 0.7364], ["O", "8f", 0, 0.2353, 0.9161], ["O", "16g", 0.183, 0.0741, 0.491], ["O", "16g", 0.1823, 0.1685, 0.0259], ["F", "8f", 0, 0.0933, 0.1215], ["F", "8f", 0, 0.1453, 0.3869]], "relaxed_in": "r²SCAN", "starting_structure": "a measured one from the Crystallography Open Database"}, "values": {"host_band_gap_eV": 3.75, "stable_charges": null, "transition_levels": [{"charges": "0/-1", "above_valence_band_eV": null, "below_conduction_band_eV": null}, {"charges": "-1/-2", "above_valence_band_eV": null, "below_conduction_band_eV": null}, {"charges": "-2/-3", "above_valence_band_eV": 0.85, "below_conduction_band_eV": 2.91}, {"charges": "-3/-4", "above_valence_band_eV": 2.4, "below_conduction_band_eV": 1.36}]}, "ground_state": {"method": "r²SCAN", "program": "our DFT code", "energy_above_hull_meV_per_atom": 0, "magnetic_order": "none"}, "notes_on_the_results": {"notes": ["VASP then ran HSE06 on three of the defect's structures and on the perfect cell, with the atoms held. Those are the states that were stable in r²SCAN or might become so, and the hybrid hasn't tested any other charge. The valence-band top is the perfect cell's highest level, moved by r²SCAN's step from its k-point to the true top, and the gap of 3.8 eV is HSE06's by our DFT code.", "As the Fermi level rises through the gap, the defect's charge seems to go from 0 to −1, then −2, then −3, then −4. (0/−1) isn't settled: at a charge of 0, a further hole may well be held like the one before it, but this method can't show by how much. (−1/−2) isn't settled: at a charge of −1, its hole might trap itself in so polar a crystal, and no distortion that would trap it was calculated. (−2/−3) lies 0.85 eV above the valence-band top and 2.91 eV below the conduction-band bottom. (−3/−4) lies 2.40 eV above the valence-band top and 1.36 eV below the conduction-band bottom. It isn't known whether the defect can turn positive.", "Counting from the valence-band top, the study from r²SCAN's energies, in the same gap, has (0/−1) not settled; (−1/−2) not settled; (−2/−3) at 1.48 eV; (−3/−4) at 2.59 eV. Not all of that study's levels are settled.", "At a charge of −4, one Ag atom nearby moves 3.3 Å, into the empty site, and then has 4 F at 2.42 to 2.49 Å and 4 O at 2.43 to 2.57 Å. At a charge of −3, with one unpaired electron and 54% of the atoms' spin on one Ag, one Ag atom nearby moves 3.5 Å, into the empty site, and then has 4 O at 2.25 to 2.30 Å and 4 F at 2.42 to 2.47 Å. At a charge of −2, one Ag atom nearby moves 3.5 Å, into the empty site, and then has 4 O at 2.21 Å and 4 F at 2.43 to 2.48 Å.", "At a charge of +2, +1, 0 and −2 at least one starting structure didn't settle, or rearranged the whole cell, and is left out. At a charge of −2 or above, the vacancy's holes can bond the anions around it in many ways. So further starting structures brought those anions together, or moved one towards the empty site. The most promising new structures, if any, were also relaxed in r²SCAN, and count where it finds them clearly lower. A still lower one isn't ruled out.", "At a charge of −4, −3 and −2 it has in effect become Ag on Zr's site beside a vacancy of Ag. No barrier to that change was calculated, so a plain vacancy may persist, with other levels. Only the nearest neighbours are listed, so longer bonds may be left out.", "HSE06 often makes so wide a gap too narrow, by a few tenths of an eV or, in the widest, by over 2 eV, so levels may lie further from one edge or both than is given, and one just inside the true gap may be missed."], "on_the_method": {"known_error": "This sort of defect wasn't checked systematically, but donors' levels deeper than 0.1 eV were 0.3 eV from measured ones on average, and anion vacancies' 0.5 eV."}}, "run_times": {"this_property": ["Our DFT code, r²SCAN single point (52 atoms, 12 k-points): 22 s on 4 vCPUs (AMD EPYC).", "Our DFT code, HSE06 single point (52 atoms, 12 k-points): 2.9 min on 32 vCPUs (AMD EPYC).", "Our DFT code, r²SCAN single point with band energies (52 atoms, 32 k-points, bands at 4 k-points): 14 s on 16 vCPUs (AMD EPYC).", "Our DFT code, r²SCAN DFPT Γ-point phonons, permittivity and Born charges with their ground state (52 atoms, 32 k-points, further k-points of its own for the field's response): 7.3 min on 16 vCPUs (AMD EPYC).", "pydefect, finite-size charge corrections, 56 runs: 2 to 4 s each on 4 vCPUs, summing to 2.3 min.", "Its runs, timed or not, include those on the perfect crystal, and the semilocal search for the defect's structures."]}}